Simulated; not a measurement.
{"formula": "CsCeSnSe3", "space_group": "P2_1/m", "property": "Bader charges", "method": {"name": "r²SCAN+rVV10, with Bader's analysis of the density", "program": "our DFT code", "known_error": "In our tests on over 100 crystals, our DFT code's and VASP's mean charges of an element differed by 0.01 e in the median, and by about 0.3 e at most, in perchlorates, where our DFT code's match a calculation with all the electrons."}, "notes": ["Sites are numbered by element in the order of the structure's list, and are given only where an element's atoms differ by 0.05 e or more.", "A Bader charge is not an oxidation state: in a salt it's usually smaller, and in an alloy it also counts how the atoms share the space.", "Our own script averages the atoms' charges, and gives any maximum of the density on a bond between two like atoms of a non-metal or metalloid to those atoms.", "The values leave out spin–orbit coupling.", "The remaining notes are on the crystal's structure and ground state.", "r²SCAN leaves the 4f electron of trivalent Ce at the Fermi level, which can make an insulator a metal. A partly filled 4f shell has several states in r²SCAN, and a calculation can end in one that is up to 0.1 eV per atom above the lowest.", "Beside the open 4f shell of trivalent Ce, Eu or Yb, the gap in r²SCAN+rVV10 usually opens at the 4f levels, and was 4 to 8 times too narrow in our tests on five oxides.", "r²SCAN+rVV10 can choose the wrong magnetic order, or give one to a crystal that really has none."], "caution": "The crystal's structure or ground state is in some doubt; see the notes after the results.", "structure": {"cell": {"a": 9.198, "b": 4.28, "c": 11.687, "beta": 108.77}, "sites": [["Cs", "2e", 0.2361, 0.25, 0.2738], ["Ce", "2e", 0.6436, 0.25, 0.1534], ["Sn", "2e", 0.1356, 0.25, 0.5605], ["Se", "2e", 0.1123, 0.25, 0.7792], ["Se", "2e", 0.5888, 0.25, 0.8923], ["Se", "2e", 0.6635, 0.25, 0.4166]], "relaxed_in": "r²SCAN+rVV10", "starting_structure": "a calculated one from the Alexandria database"}, "values": {"mean_charges_e": {"Cs": 0.8, "Ce": 1.8, "Sn": 0.72, "Se": -1.11}, "charges_of_unlike_sites_e": {"Se1": -1.09, "Se2": -1.25, "Se3": -0.98}, "mean_basin_volumes_Å3": {"Cs": 39.2, "Ce": 21.4, "Sn": 25.8, "Se": 40.3}}, "ground_state": {"method": "r²SCAN+rVV10", "program": "our DFT code", "energy_above_hull_meV_per_atom": 23, "magnetic_order": "ferromagnetic", "kind_of_order_is_decided_in_this_method": false}, "notes_on_the_results": {"notes": ["The basins leave out 5% of the cell, where the density is under 0.001 electrons per bohr³.", "The remaining notes are on the crystal's structure and ground state.", "The magnetic order is undecided, since the lowest states are too close to rank with confidence."]}, "run_times": {"this_property": ["Our DFT code, r²SCAN+rVV10 single point with Bader charges (12 atoms, 48 k-points, spin-polarised): 1.9 min on 16 vCPUs (Intel Xeon)."]}}